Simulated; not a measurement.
{"formula": "ZrNiSn", "space_group": "F-43m", "property": "the gap in a hybrid whose exact exchange follows the crystal's screening at every distance", "method": {"name": "a range-separated dielectric-dependent hybrid, starting from the crystal as relaxed in r²SCAN", "program": "dft", "run_in": "DD-RSH-CAM with spin–orbit coupling", "in_general": "DD-RSH-CAM (Chen et al., 2018, Phys. Rev. Materials 2, 073803) has full exact exchange at short range, and at long range a share 1/ε∞, by r²SCAN. Elements beyond Ni bring spin–orbit coupling, except beside some lanthanides. Zero-point motion is omitted. On 37 semiconductors without O or Cu, at measured cells, its mean error was 0.16 eV, and plain HSE06's 0.22. Many oxides' gaps are 0.5 to 1 eV too wide. The DFT code gives the permittivity, the screening and the levels. Our own scripts fit the range, and find the band edges, taking levels between the k-mesh's points from a like hybrid of shorter range.", "caveats": ["Where a band edge is made of d levels whose shell isn't full, DD-RSH-CAM's gap can be far too wide: by 1 to 3 eV in the monoxides from MnO to NiO (Liu et al., 2020, J. Phys.: Condens. Matter 32, 015502). In our tests it is 0.7 eV too wide in TiO₂, whose shell is empty, and in LiCoO₂, whose cobalt has no moment, it is 6.5 eV where HSE06 gives 4.2."]}, "notes": ["The DFT code calculated the crystal as relaxed in r²SCAN, with no atom moved, and made its orbitals self-consistent in the dielectric-dependent hybrid DD-RSH-CAM. Here its share of exact exchange falls from 100% at short range to 5.2% at long range, and the rest is PBE's. The share is half way down when two electrons are 0.35 Å apart.", "The share at long range is the inverse of the electronic permittivity, which by perturbation theory in r²SCAN is 19.3.", "Where a band edge is made of d levels whose shell isn't full, DD-RSH-CAM's gap can be far too wide: by 1 to 3 eV in the monoxides from MnO to NiO (Liu et al., 2020, J. Phys.: Condens. Matter 32, 015502). In our tests it is 0.7 eV too wide in TiO₂, whose shell is empty, and in LiCoO₂, whose cobalt has no moment, it is 6.5 eV where HSE06 gives 4.2."], "values": {"band_gap_by_DD-RSH-CAM_in_eV": 0.29, "excess_of_the_least_direct_gap_over_the_band_gap_by_DD-RSH-CAM_in_eV": 0.33, "electronic_permittivity_by_r²SCAN": 19.32, "inverse_range_of_the_screening_in_Å⁻¹": 1.37}, "structure": {"cell": {"a": 6.114}, "sites": [["Zr", "4a", 0, 0, 0], ["Ni", "4c", 0.25, 0.25, 0.25], ["Sn", "4b", 0.5, 0.5, 0.5]], "relaxed_in": "r²SCAN", "starting_structure": "a calculated one from the Materials Project"}, "notes_on_the_results": {"notes": ["The inverse range, μ = 1.37 Å⁻¹, is fitted to the screening, as calculated at 258 wavevectors in the random-phase approximation on r²SCAN's bands.", "Band gap in DD-RSH-CAM, with spin–orbit coupling: 0.29 eV, indirect, from Γ to X. The least direct gap is 0.62 eV, at X. Without the coupling the band gap is 0.28 eV."]}, "run_times": {"this_calculation": ["r²SCAN DFPT permittivity and Born charges with their ground state (3 atoms, 7×7×7 k-mesh, 8×8×8 k-mesh for the field's response in a reduced basis): 83 s on 4 vCPUs (AMD EPYC).", "RPA@r²SCAN dielectric matrix at one q-point with its ground state (3 atoms, 2×2×2 k-mesh, 513 empty bands, 150 eV screening cutoff): 6 s on 4 vCPUs (AMD EPYC).", "DD-RSH-CAM single point (3 atoms, 7×7×7 k-mesh): 23 s on 16 vCPUs (AMD EPYC).", "DD-RSH-CAM's screened stand-in single point with band energies (3 atoms, 7×7×7 k-mesh, bands at 2 k-points): 38 s on 16 vCPUs (AMD EPYC).", "r²SCAN+SOC single point with band energies (3 atoms, 6×6×6 k-mesh, with a search for the band edges over many further k-points): 35 s on 4 vCPUs (AMD EPYC).", "DD-RSH-CAM+SOC single point (3 atoms, 7×7×7 k-mesh): 71 s on 16 vCPUs (AMD EPYC).", "DD-RSH-CAM's screened stand-in+SOC single point with band energies (3 atoms, 7×7×7 k-mesh, bands at 1 k-point): 85 s on 16 vCPUs (AMD EPYC).", "Together these used 66 vCPU-minutes."]}}